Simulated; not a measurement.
{"formula": "Sr3Ni7N4", "space_group": "Immm", "property": "magnetic ground state among collinear orders", "method": {"name": "r²SCAN", "program": "dft", "known_error": "On metals of V to Ni other than oxides and halides in our tests, it told rightly whether a magnet has a net moment or is an antiferromagnet in 82 of 96, made strong magnets' net moments 14% too large on average, and gave moments to 13 of 22 that have no magnetic order. Its competing phases and elements may have used any of our builds. Put on one zero, their energies agreed within 0.13 meV per atom in nine of ten, but about one magnetic run in fifty ended in another state."}, "notes": ["The moments are spins alone, and a site's is that within a sphere whose radius is about 0.4 of its atom's shortest bond.", "A label such as Ni1 counts that element's sites, in the structure's order.", "Plain r²SCAN's moments in the antiferromagnetic metals that we tested were about right where the measured ones are large, but 1 to 2 μB too high where those are about 2 μB or less. Plain r²SCAN also gives moments, small or large, to many metals that have no magnetic order."], "caution": "Some of these results are doubtful; see the notes after them.", "structure": {"cell": {"a": 3.773, "b": 7.08, "c": 16.503}, "sites": [["Sr", "2a", 0, 0, 0], ["Sr", "4i", 0, 0, 0.2253], ["Ni", "2c", 0.5, 0.5, 0], ["Ni", "4j", 0.5, 0, 0.3937], ["Ni", "8l", 0, 0.2543, 0.3837], ["N", "4i", 0, 0, 0.3873], ["N", "4j", 0.5, 0, 0.1173]], "relaxed_in": "r²SCAN", "starting_structure": "a calculated one, made by putting other elements into a structure from the Materials Project or the Crystallography Open Database and relaxing it with the learned potential PET-OMat"}, "values": {"magnetic_order": "antiferromagnetic", "kind_of_order_is_decided_in_this_method": true, "net_moment_μB_per_formula_unit": 0.0, "site_moments_μB": {"Ni1": [0.43, -0.43], "Ni2": [0.53, -0.53], "Ni3": [0.53, -0.53, 0.5, -0.5], "N1": [0.07, -0.07], "N2": [0.25, -0.25]}, "list_of_orders": [{"order": "the ground state's order (spins opposed in half of the Ni2–Ni3 pairs at 2.62 Å, half of the Ni1–Ni3 pairs at 2.63 Å, all of the Ni3–Ni3 pairs at 3.60 Å and half at 4.80 Å)", "energy_meV_per_magnetic_atom": -8.7}, {"order": "spins opposed in all of the Ni2–Ni3 pairs at 2.62 Å, all of the Ni1–Ni3 pairs at 2.63 Å, none of the Ni3–Ni3 pairs at 3.60 Å and all at 4.80 Å (0.2 to 0.5 μB on Ni)", "energy_meV_per_magnetic_atom": -3.3}, {"order": "spins opposed in all of the Ni2–Ni3 pairs at 2.62 Å, all of the Ni1–Ni3 pairs at 2.63 Å, none of the Ni3–Ni3 pairs at 3.60 Å and none at 4.80 Å (0.4 μB on Ni)", "energy_meV_per_magnetic_atom": -1.3}, {"order": "parallel spins", "energy_meV_per_magnetic_atom": 0}]}, "ground_state": {"method": "r²SCAN", "program": "dft", "energy_above_hull_meV_per_atom": 34}, "notes_on_the_results": {"notes": ["By their coarse meshes of k-points, the list's energies can be several meV off.", "Spins are parallel out to 2.58 Å, and opposed in half of the Ni2–Ni3 pairs at 2.61 Å and in half of the Ni1–Ni3 pairs at 2.63 Å. The pairs that N bridges at over 140° are Ni–N–Ni at 3.48 Å (179°) and 3.77 Å (174°), all parallel; and Ni–N–Ni at 3.60 Å (176°), all opposed.", "This is the lowest state found from 37 collinear starts. The list's distances and energies, per Ni, are from rougher runs with fewer k-points, on the structure relaxed from parallel spins. With the two compared states relaxed and with the full k-points, this state lies 9.4 meV per Ni below parallel spins. The list leaves out further states, from −1.2 up.", "In its magnetic order, a distortion shifts atoms by up to 0.04 Å, which is averaged out in the structure that is given.", "Without a U, r²SCAN may turn an insulating nitride with moments into a metal: in our tests HSE06 opened a gap of over 0.3 eV in 12 of 40 such metals."]}}